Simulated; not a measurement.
{"formula": "BaMgMo2O8", "space_group": "P-3m1", "property": "phonon spectrum", "method": {"name": "harmonic phonons by finite displacements in r²SCAN", "program": "Our DFT code for the forces and phonopy 4.13 for the interpolation, with our own scripts for the force constants and sums", "known_error": "In our tests of r²SCAN, 11 of 136 crystals with a measured structure had an imaginary mode, and in 7 crystals whose lowest mode was at 20i to 73i cm⁻¹, VASP's lay within 9 cm⁻¹ of it."}, "notes": ["The force constants are from frozen waves at 4 distinct wavevectors, on a superlattice that is at least 11 Å across.", "The LO–TO splitting is from Born charges and ε∞ found by perturbation theory in our DFT code with r²SCAN.", "The zone's boundary is listed only where a wave doubles the cell.", "The dispersion's lines are in the reciprocal axes of the conventional cell, and run from Γ up to the wave that doubles the primitive cell. A point with * is interpolated, which is least sure for the lowest branches, and can make a real mode imaginary. At ζ = 0 the longitudinal modes have their shift for that direction.", "A negative frequency is an imaginary one.", "The remaining notes are on the crystal's structure and ground state.", "In a wide-gap oxide of Ti, V, Nb, Ta, Mo or W, the gap in r²SCAN is typically 0 to 15% below the measured edge of absorption, by our tests."], "caution": "Some of these results are doubtful; see the notes after them.", "structure": {"cell": {"a": 5.715, "c": 7.141}, "sites": [["Ba", "1a", 0, 0, 0], ["Mg", "1b", 0, 0, 0.5], ["Mo", "2d", "1/3", "2/3", 0.247], ["O", "2d", "1/3", "2/3", 0.0018], ["O", "6i", 0.1626, 0.8374, 0.3199]], "relaxed_in": "r²SCAN", "starting_structure": "a calculated one from the Alexandria database"}, "values": {"has_imaginary_modes": true, "most_imaginary_frequency_cm-1": -45, "most_imaginary_at": "A", "highest_frequency_cm-1": 979, "optical_frequencies_at_gamma_cm-1": [28, 28, 60, 97, 97, 117, 136, 136, 136, 143, 143, 143, 283, 283, 313, 322, 322, 339, 339, 359, 359, 366, 366, 381, 402, 837, 837, 860, 860, 869, 895, 959, 967], "frequencies_at_zone_boundary_cm-1": {"A": [-45, -45, 62, 62, 62, 88, 88, 88, 102, 113, 113, 116, 162, 167, 167, 288, 288, 311, 324, 324, 335, 335, 340, 340, 374, 380, 380, 466, 834, 834, 862, 862, 896, 923, 965, 966], "L": [-38, 54, 57, 84, 99, 100, 108, 124, 132, 132, 132, 174, 175, 190, 203, 277, 278, 299, 301, 306, 314, 349, 350, 354, 362, 365, 366, 415, 835, 863, 867, 872, 907, 943, 952, 965], "M": [18, 33, 53, 71, 84, 89, 106, 109, 134, 141, 155, 167, 177, 200, 206, 280, 287, 291, 298, 301, 304, 336, 342, 362, 380, 381, 389, 395, 837, 861, 864, 869, 895, 945, 953, 979]}, "dispersion_cm-1": {"(ζ, 0, 0)": {"ζ = 0": [0, 0, 0, 28, 50, 60, 97, 97, 117, 135, 136, 136, 143, 143, 151, 283, 308, 313, 322, 339, 339, 359, 359, 362, 366, 366, 381, 402, 837, 837, 860, 869, 895, 958, 959, 967], "ζ = 1/4*": [22, 32, 47, 57, 81, 83, 109, 114, 124, 126, 140, 143, 153, 164, 175, 286, 304, 304, 306, 323, 324, 345, 348, 363, 372, 376, 387, 397, 837, 849, 861, 879, 886, 951, 956, 975], "ζ = 1/2": [18, 33, 53, 71, 84, 89, 106, 109, 134, 141, 155, 167, 177, 200, 206, 280, 287, 291, 298, 301, 304, 336, 342, 362, 380, 381, 389, 395, 837, 861, 864, 869, 895, 945, 953, 979]}, "(ζ, ζ, 0)": {"ζ = 0": [0, 0, 0, 28, 50, 60, 97, 97, 117, 135, 136, 136, 143, 143, 151, 283, 308, 313, 322, 339, 339, 359, 359, 362, 366, 366, 381, 402, 837, 837, 860, 869, 895, 958, 959, 967], "ζ = 1/3*": [12, 35, 35, 93, 107, 107, 117, 117, 137, 148, 150, 150, 185, 196, 196, 284, 286, 286, 300, 314, 314, 314, 348, 348, 378, 378, 392, 394, 854, 854, 868, 868, 893, 947, 947, 978], "ζ = 1/2": [18, 33, 53, 71, 84, 89, 106, 109, 134, 141, 155, 167, 177, 200, 206, 280, 287, 291, 298, 301, 304, 336, 342, 362, 380, 381, 389, 395, 837, 861, 864, 869, 895, 945, 953, 979]}, "(0, 0, ζ)": {"ζ = 0": [0, 0, 0, 28, 28, 60, 97, 97, 117, 136, 136, 143, 143, 143, 152, 283, 283, 314, 322, 322, 339, 339, 359, 359, 366, 366, 381, 461, 837, 837, 860, 860, 895, 923, 964, 967], "ζ = 1/4*": [-29, -29, 39, 39, 51, 61, 99, 99, 116, 117, 117, 127, 159, 159, 159, 285, 285, 313, 322, 322, 339, 339, 346, 346, 376, 376, 377, 464, 836, 836, 861, 861, 895, 923, 964, 967], "ζ = 1/2": [-45, -45, 62, 62, 62, 88, 88, 88, 102, 113, 113, 116, 162, 167, 167, 288, 288, 311, 324, 324, 335, 335, 340, 340, 374, 380, 380, 466, 834, 834, 862, 862, 896, 923, 965, 966]}}, "density_of_states": {"bin_width_cm-1": 50, "percent_of_modes": [5, 9, 16, 10, 1, 8, 15, 11, 2, 0, 0, 0, 0, 0, 0, 0, 3, 10, 4, 5], "percent_imaginary": 1.4}, "mean_frequency_cm-1": null, "zero_point_energy_meV_per_atom": null, "vibrational_entropy_J_per_K_mol_atoms": null, "isochoric_heat_capacity_J_per_K_mol_atoms": null}, "ground_state": {"method": "r²SCAN", "program": "our DFT code", "energy_above_hull_meV_per_atom": 19, "magnetic_order": "none"}, "notes_on_the_results": {"notes": ["There are imaginary modes at 2 of the 4 wavevectors that were calculated. The lowest calculated mode is 45i cm⁻¹ at A. It has 57% of its kinetic energy on Ba and 39% on O, and moves the atoms mostly perpendicular to c. So the crystal would distort at 0 K, unless zero-point motion prevents it. Heat can make such a structure stable, which harmonic phonons can't show.", "The optical frequencies at Γ are without the shift of the longitudinal modes, which takes none above the highest.", "The sums over the modes don't count as values, since they need every mode to be real. With every imaginary mode, which is 1.4% of all, taken as a real one of the same size, the sums over the zone give a mean frequency of 368 cm⁻¹, a zero-point energy of 68.5 meV per atom, and at 298 K an entropy of 24.5 and a heat capacity of 18.8 J/(K·mol of atoms). The lowest gap in the spectrum runs from 206 to 276 cm⁻¹."]}, "run_times": {"this_property": ["Our DFT code, r²SCAN single point, 13 runs (12 atoms, 4×4×4 k-mesh): 9 to 15 s each on 4 vCPUs (AMD EPYC), summing to 2.9 min.", "Our DFT code, r²SCAN single point, 29 runs (24 atoms, 32 k-points): 7 to 13 s each on 16 vCPUs (AMD EPYC), summing to 4.5 min.", "Our DFT code, r²SCAN DFPT permittivity and Born charges with their ground state (12 atoms, 4×4×4 k-mesh, further k-points of its own for the field's response): 11 s on 16 vCPUs (AMD EPYC).", "phonopy, phonon spectrum and thermal properties from given force constants (12 atoms): 4 s on 4 vCPUs (AMD EPYC).", "phonopy, phonon density of states from given force constants (12 atoms): 3 s on 4 vCPUs (AMD EPYC).", "phonopy, phonon dispersion from given force constants (12 atoms): 2 s on 4 vCPUs (AMD EPYC).", "Together these used 88 vCPU-minutes."]}}